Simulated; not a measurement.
{"formula": "Pd8Zn2Bi", "space_group": "C2/m", "property": "electric field gradients and quadrupole couplings", "method": {"name": "r²SCAN", "program": "our DFT code", "known_error": "In our tests on 74 crystals, 83 quadrupole couplings of various elements lay typically 10% from the measured ones, and within 25% four times in five, though small ones can be far off."}, "notes": ["The gradients are for atoms at rest. Vzz is the tensor's principal value of largest size. A coupling is the size of eQVzz/h, for the isotope's tabulated quadrupole moment Q (Stone, IAEA, INDC(NDS)-0833, 2021, and for Bi arXiv:2503.19488). A site's number counts its element's sites in the structure's order. The gradients are calculated with harder PAW data than usual, which can change the gradients at elements other than Bi by about a tenth.", "Spin–orbit coupling is left out, which can move the gradients at and beside Bi. In our tests it moved some heavy elements' by next to nothing, and Bi's in Bi₂Se₃ by over half."], "caution": "Some of these results are doubtful; see the notes after them.", "values": {"sites": {"Pd1": {"Vzz_1e21_V_per_m2": 3.07, "asymmetry": 0.64, "isotope": "105Pd", "quadrupole_coupling_size_MHz": 48.9, "highest_NQR_line_MHz": 13.7}, "Pd2": {"Vzz_1e21_V_per_m2": 3.41, "asymmetry": 0.44, "isotope": "105Pd", "quadrupole_coupling_size_MHz": 54.4, "highest_NQR_line_MHz": 15.8}, "Pd3": {"Vzz_1e21_V_per_m2": -5.23, "asymmetry": 0.68, "isotope": "105Pd", "quadrupole_coupling_size_MHz": 83.5, "highest_NQR_line_MHz": 23.3}, "Pd4": {"Vzz_1e21_V_per_m2": -4.32, "asymmetry": 0.8, "isotope": "105Pd", "quadrupole_coupling_size_MHz": 69.0, "highest_NQR_line_MHz": 18.8}, "Zn": {"Vzz_1e21_V_per_m2": -1.64, "asymmetry": 0.7, "isotope": "67Zn", "quadrupole_coupling_size_MHz": 4.84, "highest_NQR_line_MHz": 1.35}, "Bi": {"Vzz_1e21_V_per_m2": -25.6, "asymmetry": 0.15, "Vzz_axis": "at 23° to its shortest bond (to Pd)", "isotope": "209Bi", "quadrupole_coupling_size_MHz": 261, "highest_NQR_line_MHz": 43.4}}}, "structure": {"cell": {"a": 13.938, "b": 4.086, "c": 6.26, "beta": 107.18}, "sites": [["Pd", "4i", 0.1019, 0, 0.4726], ["Pd", "4i", 0.1817, 0, 0.9267], ["Pd", "4i", 0.3436, 0, 0.7749], ["Pd", "4i", 0.4566, 0, 0.2729], ["Zn", "4i", 0.2804, 0, 0.3463], ["Bi", "2a", 0, 0, 0]], "relaxed_in": "r²SCAN", "starting_structure": "a calculated one from the Alexandria database"}, "ground_state": {"method": "r²SCAN", "program": "our DFT code", "energy_above_hull_meV_per_atom": 25, "magnetic_order": "none"}, "notes_on_the_results": {"notes": ["By Löwdin's projections, Bi's p orbital along the axis of Vzz holds 1.08 electrons, and the two across it 1.03 each on average. These counts move charge from anions to cations, so they compare only between sites with like neighbours, and to about 0.03 electron. In our tests an imbalance of under 0.2 electron followed the gradient poorly.", "The gradient at Pd1, Pd2, Pd3 and Pd4 is what is left of large parts that cancel. In our repeats of gradients over 0.3 × 10²¹ V/m² that passed our other checks, our DFT code's and VASP's sizes differed by over a quarter at 3 of 36 sites of Pd and 12 of 55 of Pt.", "At Pd1, Pd2, Pd3, Pd4 and Zn, a coarser mesh of k-points may change the gradient by up to a quarter, or by 0.04 × 10²¹ V/m² where it is small.", "Where the asymmetry is near 1, Vzz's sign and axis say little."]}, "run_times": {"this_property": ["Our DFT code, r²SCAN single point with electric field gradients, 2 runs (11 atoms, 800 eV cutoff): 43 s (576 k-points) and 99 s (1,250 k-points) on 16 vCPUs (AMD EPYC).", "Our DFT code, r²SCAN single point (11 atoms, 576 k-points): 23 s on 16 vCPUs (AMD EPYC).", "Together these used 44 vCPU-minutes."]}}